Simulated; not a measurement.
{"formula": "Bi2GeSe4", "space_group": "R3m", "property": "infrared spectrum", "method": {"name": "r²SCAN+rVV10, from the harmonic vibrations at Γ and the Born charges, with the response to a field in r²SCAN", "program": "dft", "known_error": "In our tests of r²SCAN on 200 measured infrared and Raman lines of 41 crystals, half of the frequencies were within 1.6% and nine in ten within 7%, soft ones worst, but no intensity was compared with a measurement."}, "notes": ["By symmetry, the optical modes are 6A1 + 6E, seen in both Raman and infrared spectra.", "Only a few kinds of bond are examined in naming a mode's motion, so it may also stretch others.", "The lines are at their harmonic, transverse frequencies. Stability away from Γ wasn't calculated. Intensities are areas, averaged over directions and for a mole of the formula as it's written. A relative one has the largest as 100. Brackets give the direction of the field that is absorbed. Only the main shares of the kinetic energy are given.", "r²SCAN can greatly overstate the polar distortion of a salt of Pb or Bi, and the frequencies and the static permittivity may then be well off.", "The remaining notes are on the crystal's structure and ground state.", "Without spin–orbit coupling, the gap in r²SCAN+rVV10 of a compound of Pb, Bi or Po can be far wider than the real one, as it is in PbTe and Bi₂Te₃.", "With spin–orbit coupling a gap in r²SCAN+rVV10 is usually too narrow, so it needn't be nearer the real one than the gap without."], "caution": "Some of these results are doubtful; see the notes after them.", "structure": {"cell": {"a": 4.068, "c": 39.996}, "sites": [["Bi", "3a", 0, 0, 0], ["Bi", "3a", 0, 0, 0.4317], ["Ge", "3a", 0, 0, 0.5709], ["Se", "3a", 0, 0, 0.1378], ["Se", "3a", 0, 0, 0.2927], ["Se", "3a", 0, 0, 0.7147], ["Se", "3a", 0, 0, 0.8736]], "relaxed_in": "r²SCAN+rVV10", "starting_structure": "a calculated one, made by putting other elements into a structure from the Materials Project or the Crystallography Open Database and relaxing it with the learned potential PET-OMat"}, "values": {"infrared_active_lines": 12, "strongest_line_cm-1": 93, "its_intensity_km_per_mol": 2092, "total_intensity_km_per_mol": 3019, "highest_polar_longitudinal_frequency_cm-1": 202, "lines": [{"frequency_cm-1": 35, "symmetry": "E (⊥ c)", "relative_intensity": 3, "raman_active": true, "kinetic_energy": "Se 35%, Ge 35%, Bi 30%"}, {"frequency_cm-1": 41, "symmetry": "E (⊥ c)", "relative_intensity": 1, "raman_active": true, "kinetic_energy": "Bi 71%, Se 22%"}, {"frequency_cm-1": 53, "symmetry": "A1 (∥ c)", "relative_intensity": 0, "raman_active": true, "kinetic_energy": "Se 50%, Ge 35%"}, {"frequency_cm-1": 71, "symmetry": "A1 (∥ c)", "relative_intensity": 0, "raman_active": true, "kinetic_energy": "Bi 65%, Se 35%"}, {"frequency_cm-1": 93, "symmetry": "E (⊥ c)", "relative_intensity": 100, "raman_active": true, "kinetic_energy": "Se 71%, Bi 24%", "motion": "stretches Bi–Se"}, {"frequency_cm-1": 129, "symmetry": "E (⊥ c)", "relative_intensity": 5, "raman_active": true, "kinetic_energy": "Se 87%", "motion": "stretches Bi–Se"}, {"frequency_cm-1": 138, "symmetry": "E (⊥ c)", "relative_intensity": 8, "raman_active": true, "kinetic_energy": "Se 86%", "motion": "stretches Bi–Se"}, {"frequency_cm-1": 150, "symmetry": "E (⊥ c)", "relative_intensity": 11, "raman_active": true, "kinetic_energy": "Se 59%, Ge 39%", "motion": "stretches Ge–Se"}, {"frequency_cm-1": 153, "symmetry": "A1 (∥ c)", "relative_intensity": 10, "raman_active": true, "kinetic_energy": "Se 94%", "motion": "stretches Bi–Se"}, {"frequency_cm-1": 174, "symmetry": "A1 (∥ c)", "relative_intensity": 6, "raman_active": true, "kinetic_energy": "Se 68%, Bi 29%", "motion": "stretches Bi–Se"}, {"frequency_cm-1": 189, "symmetry": "A1 (∥ c)", "relative_intensity": 0, "raman_active": true, "kinetic_energy": "Se 68%, Bi 31%", "motion": "stretches Bi–Se"}, {"frequency_cm-1": 202, "symmetry": "A1 (∥ c)", "relative_intensity": 0, "raman_active": true, "kinetic_energy": "Ge 52%, Se 46%", "motion": "stretches Ge–Se"}]}, "ground_state": {"method": "r²SCAN+rVV10", "program": "dft", "energy_above_hull_meV_per_atom": 47, "magnetic_order": "none"}, "notes_on_the_results": {"notes": ["The Born charges, as means over directions and each element's atoms, are 5.28 for Bi, 2.49 for Ge and −3.26 for Se. A line's dipole needn't follow from the mean Born charges, since their principal values run from 2.85 to 6.67 for Bi, from 0.88 to 3.29 for Ge and from −4.95 to −0.03 for Se.", "Spin–orbit coupling closes the gap in r²SCAN+rVV10, so these values, which leave it out, may be far off.", "The remaining notes are on the crystal's structure and ground state.", "Another structure of this formula, one built by analogy with a form of PbBi₂Se₄, in space group R-3m, lies 20 meV per atom below the crystal."]}, "run_times": {"this_property": ["r²SCAN+rVV10 finite-difference Γ-point phonons with their ground state (7 atoms, 256 k-points): 77 s on 16 vCPUs (AMD EPYC).", "r²SCAN DFPT permittivity and Born charges with their ground state (7 atoms, 256 k-points, 2,312-point k-mesh for the density and further k-points of its own for the field's response): 3.1 min on 16 vCPUs (AMD EPYC).", "Together these used 70 vCPU-minutes."]}}